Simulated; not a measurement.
{"formula": "Zr3CoRu2", "space_group": "P4/mmm", "property": "Mössbauer parameters", "of": {"nucleus": "99Ru"}, "method": {"name": "r²SCAN", "program": "dft", "known_error": "In our tests its isomer shifts missed 11 measured ones by 0.06 mm/s on average, of a range of 1.9."}, "notes": ["The parameters are for atoms at rest. Velocities are for the γ ray of 89.4 keV. The coupling is eQVzz, for the excited level's tabulated quadrupole moment Q of +231 mb (Stone, IAEA, INDC(NDS)-0833, 2021).", "The hyperfine field rests on the calculated magnetic order, leaves out its orbital and dipolar parts, which can be as large, and isn't given as a value. In our tests on two oxides, with parallel spins, it was 0.9 and 2.9 times the measured one.", "The isomer shift is against Ru metal, from the density at the nucleus by a straight line that is fitted to the measured shifts of 11 sites. Four of those are complex ions, which we calculated in salts of our own choice. We haven't compared this nucleus's calculated couplings with measured ones.", "The gradients are those of the magnetic state, whose order, uneven filling of the orbitals or slight distortion can give a site a gradient or an asymmetry that the structure's symmetry forbids.", "The remaining notes are on the crystal's structure and ground state.", "r²SCAN puts the magnetic metals Cr, Fe and Co too low in energy beside many of their compounds, so one that has been made can seem unstable, most of all where that element is among its competing phases.", "r²SCAN can give a metal moments that are too large, or that the real one lacks, and can choose the wrong order."], "values": {"sites": {"Ru": {"isomer_shift_mm_per_s": -0.01, "quadrupole_coupling_mm_per_s": 0.02, "Vzz_1e21_V_per_m2": 0.29, "asymmetry": 0, "Vzz_axis": "along c", "contact_hyperfine_field_T": null}}}, "structure": {"cell": {"a": 3.239, "c": 9.767}, "sites": [["Zr", "1a", 0, 0, 0], ["Zr", "2g", 0, 0, 0.3362], ["Co", "1d", 0.5, 0.5, 0.5], ["Ru", "2h", 0.5, 0.5, 0.1673]], "relaxed_in": "r²SCAN", "starting_structure": "a calculated one from the Alexandria database"}, "ground_state": {"method": "r²SCAN", "program": "dft", "energy_above_hull_meV_per_atom": 9, "magnetic_order": "ferromagnetic"}, "notes_on_the_results": {"notes": ["At Ru the calculation gives a contact hyperfine field of +2.2 T, counted as positive along the crystal's net spin moment.", "By Löwdin's projections, Ru's d orbitals hold 7.43 electrons, and dxy + dx²−y² − (dxz + dyz)/2 − dz² is 0.00, with z along the axis of Vzz. These counts move charge from anions to cations, so they compare only between sites with like neighbours, and to about 0.03 electron. A positive imbalance makes Vzz more positive, but uneven p orbitals, which aren't counted, often outweigh it."]}, "run_times": {"this_property": ["r²SCAN single point with electric field gradients, 2 runs (6 atoms, spin-polarised): 30 s (1,800 k-points) and 69 s (3,888 k-points) on 16 vCPUs (AMD EPYC).", "r²SCAN single point (6 atoms, 968 k-points, spin-polarised): 61 s on 4 vCPUs (AMD EPYC).", "Together these used 30 vCPU-minutes."]}}